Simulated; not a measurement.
{"subject": "ZnO with Ce on 2.08% of the Zn sites (8.8×10²⁰ cm⁻³)", "series": ["Dopants on 2.08% of the Zn sites of ZnO (8.8×10²⁰ cm⁻³)", "Ce on Zn in ZnO"], "host": {"name": "ZnO", "space_group": "P6_3mc", "conventional_vectors_ang": {"a": [3.235, 0.0, 0.0], "b": [-1.618, 2.802, 0.0], "c": [0.0, 0.0, 5.212]}, "about": "Its lattice was relaxed beforehand in our DFT code, with r²SCAN.", "conduction_edge_at": "Γ", "valence_edge_at": "Γ"}, "cell": {"about": "One neutral dopant in a periodic cell with the undoped lattice, so the dopants form an ordered array, all of them substitutional, with no pairs, clusters or compensating defects. It doesn't show whether so much can be dissolved, or how much of it would be active in a real sample. In particular, one neutral dopant can't form a negative DX centre by taking another's electron.", "formula": "Zn47O48Ce", "nearest_dopants_apart_ang": 10.4, "vectors_ang": [[0.0, 0.0, -10.423], [-9.706, -5.604, 0.0], [-9.706, 5.604, 0.0]]}, "structure": {"method": "r²SCAN in VASP 6.6.1 (our patched build), on a k-mesh of 3×3×3, through Γ, with our own optimiser. PBEsol first relaxed 6 starts with no symmetry in a cell of 72 atoms: the dopant on its site, with its neighbours moved out or in, with a bond broken in either of two ways, and shaken. r²SCAN then relaxed the lowest few there, each with the symmetry that it nearly had, and the best once more with no symmetry and a bond stretched. That search was repeated in a cell of 32 atoms, where free electrons cost more, and its best form, if new, was tried too. The lowest, and up to five others that might be lower at this concentration, were then relaxed in this cell. A form with less symmetry is taken only if it's lower by about 0.03 eV. In r²SCAN, a dopant whose valence differs from the replaced atom's began with a moment, and unless one is given lost it, or was lower without it. A hybrid's own relaxation, which wasn't run, might trap a carrier that this leaves free.", "known_error": "The search can miss a lower form for a dopant with two or more spare electrons. ", "site": "Zn site, beside 4 O", "point_group": "m", "keeps_the_site's_symmetry": false, "dopant's_move_ang": 0.07, "bonds_ang": ["O 2.213", "O 2.213", "O 2.221", "O 2.252"], "moment_bohr_magnetons": 0.93, "the_replaced_atom's_bonds_ang": ["O 1.971", "O 1.971", "O 1.971", "O 1.978"], "atoms_near_the_dopant_ang": ["Ce 0.000 0.000 0.000", "O -1.836 -1.056 -0.643", "O -0.004 2.118 -0.643", "O 1.841 -1.063 -0.644", "O -0.005 0.003 2.252", "O 0.000 0.000 -2.989", "Zn -1.706 -0.980 -2.639", "Zn -0.004 1.968 -2.639", "Zn 1.705 -0.984 -2.640", "Zn -3.352 -0.013 0.081", "Zn 1.657 2.915 0.079", "Zn -1.696 -2.892 0.079", "Zn -1.665 2.910 0.081", "Zn 1.692 -2.898 0.078", "Zn 3.355 -0.016 0.078", "Zn 1.656 -0.956 2.796", "Zn -1.665 -0.955 2.796", "Zn -0.006 1.919 2.796", "O -0.003 -3.680 -0.548", "O 3.185 1.843 -0.548", "O -3.194 1.844 -0.551", "O 1.616 -2.778 2.047", "O 3.214 -0.010 2.047", "O -1.625 -2.778 2.048", "O 1.593 2.796 2.048", "O -3.225 -0.011 2.050", "O -1.603 2.798 2.050"], "other_forms": [{"site": "Zn site, beside 4 O", "point_group": "3m", "keeps_the_site's_symmetry": true, "dopant's_move_ang": 0.09, "bonds_ang": ["O 2.201", "O 2.201", "O 2.201", "O 2.247"], "moment_bohr_magnetons": 0.84}], "notes": ["Another site or form lies close, and the other methods might prefer it.", "The run for its stress leaves a force of 0.16 eV/Å, so its structure is uncertain. That run and the bands' may have filled the dopant's orbitals otherwise than the relaxation, so its strain and levels are uncertain too."]}, "lattice_strain": {"method": "r²SCAN in VASP 6.6.1 (our patched build): the doped cell's stress, less the undoped cell's and corrected for the plane waves' cutoff and the forces left on its atoms, over the host's stiffness. This is the strain that would free the cell, to first order, averaged over the dopant's orientations. It includes the free carriers' own effect. The bands below are at the undoped lattice, and the gap's further change is the undoped host's under this strain, in r²SCAN.", "known_error": "Against measured lattices, for 17 dopants in Si, Ge, diamond, GaAs, GaSb and two oxides, the median error in the strain over the dopants' density was 0.25 Å³, or 9%, with every sign right, which passed our check. In those oxides, Nb's in SrTiO₃ was 1% too large, and Sn's in In₂O₃ 37% too small. It has no layered host.", "mean_linear_strain_percent": 0.478, "by_axis_percent": {"across c": 0.521, "along c": 0.39}, "linear_strain_over_the_dopants'_density_ang3": 5.42, "gap's_further_change_eV": -0.02}, "bands": {"method": "Each method is a self-consistent run in VASP 6.6.1 (our patched build) on the structure above, with a Gaussian smearing of 0.08 eV and no spin–orbit coupling. Our own script unfolds its orbitals by projecting them on the host's Bloch states. A doped cell's band edge is where most of the weight of the host's edge state has gone, so the dopant's own states may lie in the gap beyond it. Where the dopant splits degenerate states, an edge or valley is the mean of those that fold onto one k-point of the cell. Changes are from the same cell with no dopant, and an edge's own shift is against the mean potential at the cores of the host's atoms beyond the dopant's neighbours. A share on an atom is that of the weight within all the atoms' spheres. Carriers count as free where over half of their orbital (or 35%, if that gives a whole number of them) lies on the host's few states nearest the edge, or nearly all on its nearest dozen, and the edge itself holds some. Two filled orbitals that share one such state evenly count as one. The plane waves reach 430 eV, with the PAW files Ce_GW, O_GW and Zn_GW. The undoped host's Fermi surface for that many carriers comes from fine k-meshes of its primitive cell, in the same method, at 0 K, and gives the rigid bands' values. The unfolded band's shift and slope at one pair of k-points then give the values with the dopant, and those with the same carriers in a uniform background in its place. Those points lie away from the array's Bragg planes, on HSE06's surface for the nearest of 0.5, 1, 2 or 3 carriers in the cell. An ordered array also slows an orbital just by mixing in the host's states that it folds nearby, as a random alloy wouldn't. So the slope is divided by that which the same mixture of up to 14 of the nearest would have in the rigid bands. The Fermi level and the edges keep the array's repulsion between those states, except among nearly level ones, whose mean is taken. The optical mass is ne²/ε₀ωp², with ωp unscreened, so a measured plasma edge lies lower by about √ε∞. It has no enhancement by phonons. None of these functionals has the carriers' dynamical screening, which narrows a real doped crystal's gap, and only the hybrid has part of their exchange. The absorption edge is the lowest vertical transition that the carriers don't block, whether or not it's allowed, with no excitons or band tails. The band that holds no carriers is taken to shift as its edge does. The array folds host states near the conduction edge onto each other, and the dopant's self-consistent potential mixes them. The scattering potential is the root-mean-square matrix element between those that first become nearly level, about 1.05 eV from the edge and 0.60 Å⁻¹ apart, times the cell's volume. Where a second band is nearly level at the same wavevector, the mean includes the element with it too, which may be zero by symmetry. In the Born approximation the rate of scattering between them goes as its square. It isn't a mobility, and says nothing of scattering between other states. It's left out where the dopant mixes them strongly with further levels. Levels are from the doped cell's valence edge, and their ranges are over the k-points that were run. The dopant's own are the states with over a quarter of their weight on it, within the energies that were looked at.", "known_error": "The masses missed our check against measured plasma energies: for 10 pairs of host and dopant, HSE06's median error was 32%, and the meta-GGAs' 19 to 34%. In HSE06, Mo in In₂O₃ got no mass, and counts as a miss. P in Ge was within 1%, Sn in In₂O₃ about 10% too light, C in GaAs 45% too heavy, and Nb in SrTiO₃ 65% too light. Two labs' masses for Al in ZnO themselves differ by a factor of 1.8. The rise of the absorption edge, or of the Fermi level over the valence edge, missed our check: for 10 donors in oxides and GaN, HSE06's was always above the measured one, by a median of 0.24 eV, or 82%, and the meta-GGAs' by 0.23 to 0.29 eV. It had the right order in 39 of the 41 pairs of one lab's samples that differ by over 0.05 eV. The gap's narrowing by carriers missed our check: for Si in β-Ga₂O₃ and Zn in GaAs, HSE06 gave only about 12% of that inferred from measurements, and the meta-GGAs about 5%. Which of a dopant's carriers are bound, and its own levels, weren't checked against measurements, and one dopant in a cell can't be a mixture of charge states. Mo on 6.25% of In₂O₃'s In sites has no free electrons here in HSE06, though measured Mo-doped films have 2 to 5×10²⁰ cm⁻³. In our tests on F in ZnO and Al in Si, a cutoff of 620 eV with finer grids moved the meta-GGAs' change of gap, Fermi level and mass by at most 1%. For Al in 54 atoms of Si, a finer k-mesh moved HSE06's by 3%, 1% and under 1%. The array's shape matters. For 147 dopants in two shapes of cell, scaled to one concentration, r²SCAN's change of gap differed by a median of 0.012 eV (28% of it), and for one in ten by over 0.04 eV, or more than its own size. Between two shapes of cell, for 120 donors and acceptors in r²SCAN, the dopant's effect on the Fermi level differed by a median of 0.006 eV (2% of its depth), and for one in ten by over 0.04 eV (9%). Its effect on the mass differed by under 4% of the mass for nine in ten. ", "r²SCAN, a meta-GGA": {"k_mesh": "3×3×3, through Γ", "spin": "It was started with a moment, and the array's moments are all parallel. An edge's level is the two spins' mean.", "outcome": "Each dopant gives 1 free electron to the host's conduction band, or 8.8×10²⁰ cm⁻³.", "moment_bohr_magnetons": {"cell": 0.93, "in_the_dopant's_sphere": 0.81, "in_its_neighbours'": -0.03}, "undoped_gap_eV": 1.232, "gap_change_eV": 0.043, "conduction_edge": {"shift_eV": 0.035, "weight_kept_percent": 95, "on_the_dopant_percent": 1.1, "minority_spin_over_majority_eV": 0.007}, "valence_edge": {"shift_eV": -0.008, "weight_kept_percent": 92, "on_the_dopant_percent": 0.1, "minority_spin_over_majority_eV": 0.0}, "free_electrons": {"undoped_in_a_uniform_background": {"gap_change_eV": -0.018, "fermi_level_above_the_conduction_edge_eV": 1.064, "absorption_edge's_rise_eV": 1.157, "optical_mass_in_electron_masses": 0.436, "unscreened_plasma_energy_eV": 1.67}, "undoped_with_rigid_bands": {"fermi_level_above_the_conduction_edge_eV": 1.06, "absorption_edge's_rise_eV": 1.171, "optical_mass_in_electron_masses": 0.437, "optical_mass_by_axis": {"across c": 0.443, "along c": 0.424}, "unscreened_plasma_energy_eV": 1.67, "states_at_the_fermi_level_per_eV_cm3": 1.7e+21}, "rigid_bands'_change_with_spin_orbit_coupling": {"fermi_level's_depth_eV": 0.0, "optical_mass_percent": 0}}, "scattering_potential_for_electrons_eV_ang3": 38.0, "dopant's_own_levels": [{"shell": "f", "lies": "in the conduction band", "spin": "majority", "mean_eV": 2.22, "range_eV": [2.21, 2.23], "filled_percent": 92, "on_the_dopant_percent": 96}, {"shell": "f", "lies": "in the conduction band", "spin": "majority", "mean_eV": 3.28, "range_eV": [3.06, 3.47], "filled_percent": 0, "on_the_dopant_percent": 81}, {"shell": "f", "lies": "in the conduction band", "spin": "majority", "mean_eV": 3.95, "range_eV": [3.83, 4.06], "filled_percent": 0, "on_the_dopant_percent": 81}, {"shell": "f", "lies": "in the conduction band", "spin": "minority", "mean_eV": 4.13, "range_eV": [3.57, 4.92], "filled_percent": 0, "on_the_dopant_percent": 80}], "energies_looked_at_eV": [-1.2, 4.8], "notes": ["We couldn't follow the unfolded band at the sampled k-points, where the dopant mixes strongly with it or another band crosses it, so it's given no Fermi level or mass."]}, "TASK, a meta-GGA made for band gaps": {"k_mesh": "3×3×3, through Γ", "spin": "It was started with a moment, and the array's moments are all parallel. An edge's level is the two spins' mean.", "outcome": "Each dopant gives 1 free electron to the host's conduction band, or 8.8×10²⁰ cm⁻³.", "moment_bohr_magnetons": {"cell": 1.0, "in_the_dopant's_sphere": 0.89, "in_its_neighbours'": -0.05}, "undoped_gap_eV": 2.066, "gap_change_eV": 0.011, "conduction_edge": {"shift_eV": 0.004, "weight_kept_percent": 95, "on_the_dopant_percent": 1.2, "minority_spin_over_majority_eV": 0.017}, "valence_edge": {"shift_eV": -0.007, "weight_kept_percent": 92, "on_the_dopant_percent": 0.1, "minority_spin_over_majority_eV": 0.0}, "free_electrons": {"undoped_in_a_uniform_background": {"gap_change_eV": -0.045, "fermi_level_above_the_conduction_edge_eV": 0.987, "absorption_edge's_rise_eV": 1.056, "optical_mass_in_electron_masses": 0.431, "unscreened_plasma_energy_eV": 1.68}, "undoped_with_rigid_bands": {"fermi_level_above_the_conduction_edge_eV": 0.979, "absorption_edge's_rise_eV": 1.094, "optical_mass_in_electron_masses": 0.432, "optical_mass_by_axis": {"across c": 0.439, "along c": 0.419}, "unscreened_plasma_energy_eV": 1.68, "states_at_the_fermi_level_per_eV_cm3": 1.7e+21}}, "scattering_potential_for_electrons_eV_ang3": 49.0, "dopant's_own_levels": [{"shell": "f", "lies": "in the conduction band", "spin": "majority", "mean_eV": 2.93, "range_eV": [2.92, 2.93], "filled_percent": 95, "on_the_dopant_percent": 97}, {"shell": "f", "lies": "in the conduction band", "spin": "majority", "mean_eV": 4.03, "range_eV": [3.68, 4.28], "filled_percent": 0, "on_the_dopant_percent": 90}, {"shell": "f", "lies": "in the conduction band", "spin": "minority", "mean_eV": 4.79, "range_eV": [4.36, 5.46], "filled_percent": 0, "on_the_dopant_percent": 82}], "energies_looked_at_eV": [-1.2, 5.6], "notes": ["We couldn't follow the unfolded band at the sampled k-points, where the dopant mixes strongly with it or another band crosses it, so it's given no Fermi level or mass."]}, "LAK, a meta-GGA made for gaps and bonding": {"k_mesh": "3×3×3, through Γ", "spin": "It was started with a moment, and the array's moments are all parallel. An edge's level is the two spins' mean.", "outcome": "Each dopant gives 1 free electron to the host's conduction band, or 8.8×10²⁰ cm⁻³.", "moment_bohr_magnetons": {"cell": 1.0, "in_the_dopant's_sphere": 0.97, "in_its_neighbours'": -0.04}, "undoped_gap_eV": 1.462, "gap_change_eV": 0.06, "conduction_edge": {"shift_eV": 0.05, "weight_kept_percent": 95, "on_the_dopant_percent": 1.0, "minority_spin_over_majority_eV": 0.007}, "valence_edge": {"shift_eV": -0.01, "weight_kept_percent": 92, "on_the_dopant_percent": 0.1, "minority_spin_over_majority_eV": 0.0}, "free_electrons": {"with_the_dopant": {"fermi_level_above_the_conduction_edge_eV": 0.995, "fermi_level_above_the_valence_edge_eV": 2.518, "absorption_edge's_rise_eV": 1.166, "optical_mass_in_electron_masses": 0.458, "unscreened_plasma_energy_eV": 1.63}, "undoped_in_a_uniform_background": {"gap_change_eV": -0.006, "fermi_level_above_the_conduction_edge_eV": 1.026, "absorption_edge's_rise_eV": 1.131, "optical_mass_in_electron_masses": 0.437, "unscreened_plasma_energy_eV": 1.67}, "undoped_with_rigid_bands": {"fermi_level_above_the_conduction_edge_eV": 1.024, "absorption_edge's_rise_eV": 1.136, "optical_mass_in_electron_masses": 0.438, "optical_mass_by_axis": {"across c": 0.443, "along c": 0.427}, "unscreened_plasma_energy_eV": 1.67, "states_at_the_fermi_level_per_eV_cm3": 1.7e+21}}, "band_at_the_fermi_surface": {"slope_over_the_undoped_band's": 0.96, "with_only_the_seven_nearest_put_down_to_the_array": 0.96, "with_the_array's_own_slowing": 0.95, "weight_kept_percent": 87, "on_the_dopant_percent": 7.6, "mostly_in_its_shell": "f", "on_the_replaced_atom_when_undoped_percent": 0.9}, "scattering_potential_for_electrons_eV_ang3": 43.0, "dopant's_own_levels": [{"shell": "f", "lies": "in the conduction band", "spin": "majority", "mean_eV": 2.38, "range_eV": [2.38, 2.39], "filled_percent": 98, "on_the_dopant_percent": 97}, {"shell": "f", "lies": "in the conduction band", "spin": "majority", "mean_eV": 3.75, "range_eV": [3.62, 3.85], "filled_percent": 0, "on_the_dopant_percent": 88}, {"shell": "f", "lies": "in the conduction band", "spin": "majority", "mean_eV": 4.62, "range_eV": [4.22, 4.77], "filled_percent": 0, "on_the_dopant_percent": 85}, {"shell": "f", "lies": "in the conduction band", "spin": "minority", "mean_eV": 4.78, "range_eV": [4.24, 5.66], "filled_percent": 0, "on_the_dopant_percent": 79}], "energies_looked_at_eV": [-1.2, 5.0]}, "no_result": {"HSE06": "It wasn't run in this cell."}, "agreement": "The methods agree on the number of free carriers. At the undoped lattice the gap widens in r²SCAN, TASK and LAK."}, "run_times": ["PBEsol relaxation of a doped cell in VASP, 8 runs (72 atoms): 656 to 2,514 s each on 16 vCPUs (AMD EPYC, Intel Xeon).", "a relaxation of a doped cell in VASP, with no result as it stopped with an error: 1,957 s on 16 vCPUs (AMD EPYC).", "r²SCAN relaxation of a doped cell in VASP, 16 runs (32 to 96 atoms): 675 to 15,292 s each on 32 vCPUs (AMD EPYC, Intel Xeon).", "PBEsol relaxation of a doped cell in VASP, 6 runs (32 atoms): 255 to 1,463 s each on 8 vCPUs (AMD EPYC, Intel Xeon).", "r²SCAN relaxation of a doped cell in VASP, 6 runs (32 atoms): 973 to 10,771 s each on 16 vCPUs (AMD EPYC, Intel Xeon).", "r²SCAN bands of the doped cell in VASP (96 atoms): 4,620 s on 32 vCPUs (Intel Xeon).", "r²SCAN bands of the undoped cell in VASP (96 atoms): 664 s on 32 vCPUs (AMD EPYC).", "r²SCAN bands of the undoped cell with carriers in a uniform background in VASP (96 atoms): 846 s on 32 vCPUs (AMD EPYC).", "TASK bands of the doped cell in VASP (96 atoms): 5,689 s on 32 vCPUs (AMD EPYC).", "TASK bands of the undoped cell in VASP (96 atoms): 1,267 s on 32 vCPUs (AMD EPYC).", "TASK bands of the undoped cell with carriers in a uniform background in VASP (96 atoms): 1,005 s on 32 vCPUs (AMD EPYC).", "LAK bands of the doped cell in VASP (96 atoms): 4,883 s on 32 vCPUs (AMD EPYC).", "LAK bands of the undoped cell in VASP (96 atoms): 598 s on 32 vCPUs (AMD EPYC).", "LAK bands of the undoped cell with carriers in a uniform background in VASP (96 atoms): 1,056 s on 32 vCPUs (AMD EPYC).", "r²SCAN stress of the doped cell in VASP (96 atoms): 13,018 s on 32 vCPUs (AMD EPYC).", "r²SCAN stress of the undoped cell in VASP (96 atoms): 1,824 s on 32 vCPUs (AMD EPYC)."]}